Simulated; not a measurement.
{"formula": "CsTlNbBr6", "space_group": "C2/c", "property": "electric field gradients and quadrupole couplings", "method": {"name": "r²SCAN+rVV10", "program": "dft", "known_error": "In our tests on 74 crystals, none a known magnet or with a U, 83 quadrupole couplings lay typically 10% from the measured ones, but small ones can be far off, and in four salts with nearly degenerate d orbitals Fe's Mössbauer splittings were mostly 1.6 to 3 times too large."}, "notes": ["The gradients are for atoms at rest. Vzz is the tensor's principal value of largest size. A coupling is the size of eQVzz/h, for the isotope's tabulated quadrupole moment Q (Stone, IAEA, INDC(NDS)-0833, 2021). A site's number counts its element's sites in the structure's order.", "Spin–orbit coupling is left out, which can move the gradients at and beside Tl. In our tests it moved some heavy elements' by next to nothing, and Bi's in Bi₂Se₃ by over half.", "We haven't compared a gradient at Tl with measurement, so the known error doesn't cover it.", "The gradients are those of the magnetic state, whose order, uneven filling of the orbitals or slight distortion can give a site a gradient or an asymmetry that the structure's symmetry forbids. Where it makes a site's atoms differ, the largest is given. An NQR line leaves out the hyperfine field of that order, which would split it.", "The remaining notes are on the crystal's structure and ground state.", "Without a U, the gap in r²SCAN+rVV10 of a compound with moments on an open d shell can be several times too narrow.", "r²SCAN+rVV10 can choose the wrong magnetic order, or give one to a crystal that really has none."], "caution": "The crystal's structure or ground state is in some doubt; see the notes after the results.", "structure": {"cell": {"a": 8.681, "b": 11.274, "c": 13.771, "beta": 95.61}, "sites": [["Cs", "4a", 0, 0, 0], ["Tl", "4e", 0, 0.2581, 0.25], ["Nb", "4e", 0, 0.6532, 0.25], ["Br", "8f", 0.1561, 0.4882, 0.3448], ["Br", "8f", 0.1783, 0.192, 0.8459], ["Br", "8f", 0.1792, 0.3385, 0.6127]], "relaxed_in": "r²SCAN+rVV10", "starting_structure": "a calculated one from the Alexandria database"}, "values": {"sites": {"Cs": {"Vzz_1e21_V_per_m2": 8.89, "asymmetry": 0.26, "isotope": "133Cs", "quadrupole_coupling_size_MHz": 0.737, "highest_NQR_line_MHz": 0.157}, "Tl": {"Vzz_1e21_V_per_m2": 9.54, "asymmetry": 0.19}, "Nb": {"Vzz_1e21_V_per_m2": 12.8, "asymmetry": 0.24, "isotope": "93Nb", "quadrupole_coupling_size_MHz": 99.0, "highest_NQR_line_MHz": 16.4}, "Br1": {"Vzz_1e21_V_per_m2": 16.1, "asymmetry": 0.1, "Vzz_axis": "towards a neighbouring Nb", "isotope": "79Br", "quadrupole_coupling_size_MHz": 120, "highest_NQR_line_MHz": 60.1}, "Br2": {"Vzz_1e21_V_per_m2": 17.6, "asymmetry": 0.63, "Vzz_axis": "towards a neighbouring Nb", "isotope": "79Br", "quadrupole_coupling_size_MHz": 131, "highest_NQR_line_MHz": 69.9}, "Br3": {"Vzz_1e21_V_per_m2": 16.8, "asymmetry": 0.17, "Vzz_axis": "towards a neighbouring Nb", "isotope": "79Br", "quadrupole_coupling_size_MHz": 126, "highest_NQR_line_MHz": 63.1}}}, "ground_state": {"method": "r²SCAN+rVV10", "program": "dft", "energy_above_hull_meV_per_atom": 98, "magnetic_order": "ferromagnetic", "kind_of_order_is_decided_in_this_method": false}, "notes_on_the_results": {"notes": ["By Löwdin's projections, Br1's p orbital along the axis of Vzz holds 1.68 electrons, and the two across it 1.82 each on average; Br2's p orbital along the axis of Vzz holds 1.69 electrons, and the two across it 1.83 each on average; Br3's p orbital along the axis of Vzz holds 1.68 electrons, and the two across it 1.82 each on average. These counts move charge from anions to cations, so they compare only between sites with like neighbours, and to about 0.03 electron. In our tests an imbalance of under 0.2 electron followed the gradient poorly.", "The remaining notes are on the crystal's structure and ground state.", "The crystal's relaxation began in space group P-31c with 18 atoms in the primitive cell, and didn't keep that symmetry.", "The magnetic order is undecided, since the lowest states are too close to rank with confidence."]}, "run_times": {"this_property": ["r²SCAN+rVV10 single point with electric field gradients (36 atoms, 36 k-points, spin-polarised): 2.8 min on 16 vCPUs (Intel Xeon).", "r²SCAN+rVV10 single point (36 atoms, 36 k-points, spin-polarised): 3.6 min on 16 vCPUs (Intel Xeon).", "Together these used 1.7 vCPU-hours."]}}